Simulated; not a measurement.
{"formula": "Nd(NO3)(SO4)·3H2O", "space_group": "P2_1/m", "property": "electric field gradients and quadrupole couplings", "method": {"name": "r²SCAN+rVV10", "program": "our DFT code", "known_error": "In our tests on 74 crystals, 83 quadrupole couplings of various elements lay typically 10% from the measured ones, and within 25% four times in five, though small ones can be far off."}, "notes": ["The gradients are for atoms at rest. Vzz is the tensor's principal value of largest size. A coupling is the size of eQVzz/h, for the isotope's tabulated quadrupole moment Q (Stone, IAEA, INDC(NDS)-0833, 2021). A site's number counts its element's sites in the structure's order.", "Our tests had no ²H, and no ¹⁴N in a molecule. Where water or a CH₃, NH₃ or NH₄ group turns, a measured coupling is an average, and can be far smaller.", "Any hyperfine field from the 4f moments of Nd is left out.", "The remaining notes are on the crystal's structure and ground state.", "Nd is calculated as trivalent, with its 4f electrons held in the core, so their moment and levels are left out. Its PAW file is pslibrary's, regenerated with an added f projector that was set by agreement with VASP.", "The gap in r²SCAN+rVV10 is usually too narrow, but the 4f levels that are left out, above all Pr's and Tb's, can really lie inside a wide gap, and make the real one narrower still."], "caution": "Some of these results are doubtful; see the notes after them.", "values": {"sites": {"N": {"Vzz_1e21_V_per_m2": -0.57, "asymmetry": 0.32, "Vzz_axis": "at 84° to its shortest bond (to O)", "isotope": "14N", "quadrupole_coupling_size_MHz": 0.28, "highest_NQR_line_MHz": 0.233}, "H1": {"Vzz_1e21_V_per_m2": 3.87, "asymmetry": 0.13, "isotope": "2H", "quadrupole_coupling_size_MHz": 0.268, "highest_NQR_line_MHz": 0.209}, "H2": {"Vzz_1e21_V_per_m2": 3.83, "asymmetry": 0.14, "isotope": "2H", "quadrupole_coupling_size_MHz": 0.265, "highest_NQR_line_MHz": 0.208}, "H3": {"Vzz_1e21_V_per_m2": 3.71, "asymmetry": 0.13, "isotope": "2H", "quadrupole_coupling_size_MHz": 0.256, "highest_NQR_line_MHz": 0.2}, "Nd": {"Vzz_1e21_V_per_m2": null}, "S": {"Vzz_1e21_V_per_m2": 0.7, "asymmetry": 0.27, "isotope": "33S", "quadrupole_coupling_size_MHz": 1.17, "highest_NQR_line_MHz": 0.59}, "O1": {"Vzz_1e21_V_per_m2": 20.6, "asymmetry": 0.91, "isotope": "17O", "quadrupole_coupling_size_MHz": 12.7, "highest_NQR_line_MHz": 3.42}, "O2": {"Vzz_1e21_V_per_m2": 12.8, "asymmetry": 0.06, "isotope": "17O", "quadrupole_coupling_size_MHz": 7.95, "highest_NQR_line_MHz": 2.38}, "O3": {"Vzz_1e21_V_per_m2": 13.3, "asymmetry": 0.08, "isotope": "17O", "quadrupole_coupling_size_MHz": 8.24, "highest_NQR_line_MHz": 2.47}, "O4": {"Vzz_1e21_V_per_m2": -14.2, "asymmetry": 0.77, "isotope": "17O", "quadrupole_coupling_size_MHz": 8.81, "highest_NQR_line_MHz": 2.42}, "O5": {"Vzz_1e21_V_per_m2": -15.2, "asymmetry": 0.69, "isotope": "17O", "quadrupole_coupling_size_MHz": 9.38, "highest_NQR_line_MHz": 2.61}, "O6": {"Vzz_1e21_V_per_m2": 21.6, "asymmetry": 0.63, "isotope": "17O", "quadrupole_coupling_size_MHz": 13.4, "highest_NQR_line_MHz": 3.76}, "O7": {"Vzz_1e21_V_per_m2": 13.6, "asymmetry": 0.07, "isotope": "17O", "quadrupole_coupling_size_MHz": 8.42, "highest_NQR_line_MHz": 2.52}}}, "structure": {"cell": {"a": 6.087, "b": 6.979, "c": 8.878, "beta": 93.68}, "sites": [["N", "2e", 0.1768, 0.25, 0.0234], ["H", "4f", 0.0264, 0.0516, 0.2737], ["H", "4f", 0.1027, 0.5844, 0.4058], ["H", "4f", 0.2755, 0.6366, 0.0561], ["Nd", "2e", 0.3487, 0.25, 0.7121], ["S", "2e", 0.4991, 0.25, 0.3807], ["O", "2e", 0.0778, 0.25, 0.1399], ["O", "2e", 0.2764, 0.25, 0.4403], ["O", "2e", 0.6555, 0.25, 0.5176], ["O", "2e", 0.6819, 0.25, 0.8851], ["O", "4f", 0.0232, 0.0491, 0.6612], ["O", "4f", 0.228, 0.0959, 0.9599], ["O", "4f", 0.4732, 0.5787, 0.7129]], "relaxed_in": "r²SCAN+rVV10", "starting_structure": "a calculated one from the Materials Project"}, "ground_state": {"method": "r²SCAN+rVV10", "program": "our DFT code", "energy_above_hull_meV_per_atom": 0, "magnetic_order_without_4f_moments": "none"}, "notes_on_the_results": {"notes": ["In 10²¹ V/m², Vzz comes out as +9.34 (asymmetry 0.36) at Nd. That isn't given as a value, since the 4f electrons are frozen as a round shell, which leaves out their own gradient.", "By Löwdin's projections, N's p orbital along the axis of Vzz holds 1.15 electrons, and the two across it 0.98 each on average. These counts move charge from anions to cations, so they compare only between sites with like neighbours, and to about 0.03 electron. In our tests an imbalance of under 0.2 electron followed the gradient poorly.", "Where the asymmetry is near 1, Vzz's sign and axis say little."]}, "run_times": {"this_property": ["Our DFT code, r²SCAN+rVV10 single point with electric field gradients (38 atoms, 120 k-points): 17 s on 16 vCPUs (AMD EPYC).", "Our DFT code, r²SCAN+rVV10 single point (38 atoms, 120 k-points): 27 s on 16 vCPUs (AMD EPYC).", "Together these used 12 vCPU-minutes."]}}